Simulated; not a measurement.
{"formula": "Sc2RuAg3", "space_group": "P4/mmm", "property": "Mössbauer parameters", "of": {"nucleus": "99Ru"}, "method": {"name": "r²SCAN", "program": "dft", "known_error": "In our tests its isomer shifts missed 11 measured ones by 0.06 mm/s on average, of a range of 1.9."}, "notes": ["The parameters are for atoms at rest. Velocities are for the γ ray of 89.4 keV. The coupling is eQVzz, for the excited level's tabulated quadrupole moment Q of +231 mb (Stone, IAEA, INDC(NDS)-0833, 2021).", "The isomer shift is against Ru metal, from the density at the nucleus by a straight line that is fitted to the measured shifts of 11 sites. Four of those are complex ions, which we calculated in salts of our own choice. We haven't compared this nucleus's calculated couplings with measured ones."], "structure": {"cell": {"a": 3.286, "c": 9.883}, "sites": [["Sc", "2g", 0, 0, 0.1532], ["Ru", "1c", 0.5, 0.5, 0], ["Ag", "1b", 0, 0, 0.5], ["Ag", "2h", 0.5, 0.5, 0.3366]], "relaxed_in": "r²SCAN", "starting_structure": "a calculated one, made by putting other elements into a structure from the Materials Project or the Crystallography Open Database and relaxing it with the learned potential PET-OMat"}, "values": {"sites": {"Ru": {"isomer_shift_mm_per_s": -0.04, "quadrupole_coupling_mm_per_s": 0.37, "Vzz_1e21_V_per_m2": 4.82, "asymmetry": 0, "Vzz_axis": "along c"}}}, "ground_state": {"method": "r²SCAN", "program": "dft", "energy_above_hull_meV_per_atom": 12, "magnetic_order": "none"}, "notes_on_the_results": {"notes": ["By Löwdin's projections, Ru's d orbitals hold 7.56 electrons, and dxy + dx²−y² − (dxz + dyz)/2 − dz² is −0.08, with z along the axis of Vzz. These counts move charge from anions to cations, so they compare only between sites with like neighbours, and to about 0.03 electron. A positive imbalance makes Vzz more positive, but uneven p orbitals, which aren't counted, often outweigh it."]}, "run_times": {"this_property": ["r²SCAN single point with electric field gradients (6 atoms, 3,888 k-points): 14 s on 16 vCPUs (AMD EPYC).", "r²SCAN single point with electric field gradients (6 atoms, 1,800 k-points): 17 s on 4 vCPUs (AMD EPYC).", "r²SCAN single point (6 atoms, 864 k-points): 16 s on 4 vCPUs (AMD EPYC).", "Together these used 5.9 vCPU-minutes."]}}